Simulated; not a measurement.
{"formula": "Cu3NbTe4", "space_group": "P-43m", "property": "point defect", "of": {"defect": "interstitial Te"}, "method": {"name": "r²SCAN+rVV10 supercell at one k-point, searched from several starting structures in PBEsol, corrected for its size, and set against HSE06's band edges", "program": "VASP 6.6.1, with our DFT code for the band edges and the permittivity, and pydefect 0.10.1 for the correction", "known_error": "This sort of defect wasn't checked systematically, but donors' levels deeper than 0.1 eV were 0.4 eV from measured ones on average, and anion vacancies' 0.6 eV; formation energies were 0.5 eV off for Schottky and Frenkel pairs, nearly all in halides, and a like calculation of neutral oxygen vacancies was 0.8 eV off."}, "notes": ["Charges from +2 to −2 were calculated, in a supercell of 48 atoms whose images lie 10.2 Å apart. There, at one mean-value k-point, away from Γ, VASP relaxed 20 defect structures with PBEsol, and then, with r²SCAN+rVV10, the best at each charge that the defect held. A relaxation stops, often at its first step in the second functional, once it is predicted to gain under 4 meV more in the first or 8 meV in the second, and that gain is counted. One that runs out of steps may have up to 50 meV left. The size correction (after Kumagai and Oba) uses a static permittivity of 9.8.", "The remaining notes are on the crystal's structure and ground state.", "r²SCAN+rVV10 puts Cu's and Ag's filled d levels too high, so such a compound's gap is typically 0.6 to 1.1 eV too narrow, and can close."], "caution": "Some of these results are doubtful; see the notes after them.", "values": {"host_band_gap_eV": 1.52, "stable_charges": [1, 0, -1], "further_charges_may_be_stable": true, "transition_levels": [{"charges": "+1/0", "above_valence_band_eV": 0.54, "below_conduction_band_eV": 0.99}, {"charges": "0/-1", "above_valence_band_eV": 1.41, "below_conduction_band_eV": 0.11}], "formation_energy_with_fermi_level_at_valence_band_top_eV": {"+1": 1.8, "0": 2.34, "-1": 3.75}, "formation_energy_with_fermi_level_in_mid_gap_eV": 2.34, "growth_for_these_energies": {"favours_the_defect": "most", "chemical_potentials_from_elements_at_0_K_eV": {"Te": 0.0}, "in_equilibrium_with": ["elemental Te"]}, "opposite_growth": {"chemical_potentials_from_elements_at_0_K_eV": {"Te": -0.49}, "in_equilibrium_with": ["elemental Cu", "solid NbTe₂ from the Materials Project"], "adds_to_formation_energy_eV": 0.49}, "unpaired_electrons": {"+1": 1, "0": 0, "-1": 1}, "capture_of_a_carrier": {"charge_before": 1, "captures": "electron", "zero_phonon_line_eV": 0.99, "relaxation_energy_eV": 0.21, "mean_phonon_energy_meV": 11, "huang_rhys_factor": null, "classical_barrier_to_nonradiative_capture_eV": 0.73, "emission_peak_if_radiative_eV": 0.78, "emission_width_at_300_K_eV": 0.25}}, "structure": {"cell": {"a": 5.906}, "sites": [["Cu", "3c", 0, 0.5, 0.5], ["Nb", "1b", 0.5, 0.5, 0.5], ["Te", "4e", 0.2408, 0.2408, 0.2408]], "relaxed_in": "r²SCAN+rVV10", "starting_structure": "a calculated one from the Materials Project"}, "ground_state": {"method": "r²SCAN+rVV10", "program": "our DFT code", "energy_above_hull_meV_per_atom": 0, "magnetic_order": "none"}, "notes_on_the_results": {"notes": ["Aligned by the mean electrostatic potential, HSE06's valence-band top lies 0.34 eV below r²SCAN+rVV10's, and its conduction-band bottom 0.11 eV above r²SCAN+rVV10's, whose gap is 1.07 eV with the supercell's settings. These values leave out spin–orbit coupling, which narrows the ground state's gap by 0.08 eV. Unless it is said below, a deep level stays put while those edges move, so its depth changes by that edge's shift.", "It isn't clear whether one of its orbitals shifts with a band edge from r²SCAN to HSE06, which leaves its level (+2/+1) unsettled.", "At a charge of −1, with one unpaired electron and 67% of the atoms' spin on two Nb, it has 1 Cu at 2.45 Å, 2 Te at 2.87 Å and 2 Nb at 3.05 to 3.09 Å, and one Cu atom has moved 1.0 Å away from it. At a charge of 0, it has 1 Cu at 2.48 Å, 2 Te at 2.85 Å and 2 Nb at 3.10 to 3.14 Å, and one Cu atom has moved 1.0 Å away from it. At a charge of +1, with one unpaired electron and 42% of the atoms' spin on two Te and one Cu, it has 2 Cu at 2.52 to 2.74 Å, 1 Te at 2.70 Å and 1 Nb at 2.85 Å, and one Te atom has moved 1.3 Å away from it. At a charge of +2, it has 2 Cu at 2.55 to 2.67 Å, 1 Te at 2.70 Å and 1 Nb at 2.88 Å, and one Te atom has moved 1.3 Å away from it.", "At a charge of +1 the defect can capture an electron from the conduction-band bottom, which frees 0.99 eV. The atoms then move, by 18.3 amu^½ Å in mass-weighted distance, and give 0.21 eV to phonons, so the emission peaks at 0.78 eV. By the forces that set off that motion, the phonons' mean energy is 11 meV, and so the Huang–Rhys factor is 19. That makes the band 0.11 eV wide at half its height in the cold, and 0.25 eV at 300 K. The two states' parabolas cross 0.73 eV up, which is the classical barrier to capture without light. Any error in HSE06's gap passes into these energies. Stiff modes rule the phonons' mean energy, and far softer ones the atoms' motion, so that Huang–Rhys factor can't be trusted. In our tests in GaN, this method's emission peaks were 0.15 to 0.9 eV too low.", "The energy at a charge of +2 turns on whether one of its orbitals shifts with a band edge from r²SCAN to HSE06, so neither that nor its levels are settled. Whether a charge more positive than +1 is stable isn't known, since that turns on an energy that this method can't give.", "These numbers aren't settled, and are only for information. With the Fermi level at the valence-band top, the formation energy came out at 1.55 eV at a charge of +2. Counted from the valence-band top, the runs put the level (+2/+1) at 0.25 eV.", "With the Fermi level at the valence-band top, the formation energy is 6.48 eV at a charge of −2. By these runs that charge is never stable, and in a larger cell the defect may not keep it.", "The level (0/−1) lies inside r²SCAN's own conduction band, and would leave the gap if it moved with that edge to HSE06's. The level (0/−1) lies so near the conduction-band bottom that the charge −1 may not be stable. Each charge's spin was chosen at a k-point that splits degenerate levels, and in PBEsol unless another came close there, so a higher one may be the true one. Only its likeliest places were calculated, so a lower one may have been missed. Only the nearest neighbours are listed, so longer bonds may be left out."]}, "run_times": {"this_property": ["Our DFT code, r²SCAN single point, 2 runs (8 atoms): 13 s (256 k-points) and 15 s (54 k-points) on 4 vCPUs.", "Our DFT code, r²SCAN single point with band energies, 3 runs (8 atoms): from 7 s (54 k-points, bands at 19 k-points) to 11 s (5×5×5 k-mesh, bands at 4 k-points) on 4 vCPUs (Intel Xeon), summing to 26 s.", "Our DFT code, HSE06 single point with band energies (8 atoms, 5×5×5 k-mesh, bands at 5 k-points): 77 s on 16 vCPUs (AMD EPYC).", "Our DFT code, r²SCAN DFPT Γ-point phonons, permittivity and Born charges with their ground state (8 atoms, 5×5×5 k-mesh, further k-points of its own for the field's response): 90 s on 16 vCPUs (AMD EPYC).", "pydefect, finite-size charge corrections, 20 runs: 2 to 4 s each on 4 vCPUs, summing to 52 s.", "Its runs, timed or not, include those on the perfect crystal, and any on an element, but not those behind its hull of competing phases."]}}